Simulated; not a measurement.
{"formula": "Cs3TlNp2O9", "space_group": "P-3m1", "property": "effective masses", "method": {"name": "r²SCAN without spin–orbit coupling or phonons, as the bare bands' conductivity masses, averaged over each edge's carriers at 300 K", "program": "The DFT code and BoltzTraP2 26.3.1"}, "notes": ["A carrier's mass is the harmonic mean over directions.", "The distance to the next band is the least at one k-point, among the states within 0.1 eV of the edge.", "A density-of-states mass gives the effective density of states at 300 K, and can lie under the conductivity mass where a band isn't parabolic.", "Values are capped at 50 mₑ. A heavier mass is only rough, and the interpolation's noise can make it far too light.", "In reality an actinide's 5f bands are much changed by spin–orbit coupling and by correlation, which are left out, so the figures for any edge that is made of them are only a rough guide.", "The remaining notes are on the crystal's structure and ground state.", "The ground state's two gaps alone don't show whether spin–orbit coupling has inverted the bands.", "Where empty 5f levels set the gap, that in r²SCAN can be far narrower than a hybrid functional's, and we haven't tested it against measurement.", "With spin–orbit coupling a gap in r²SCAN is usually too narrow, unless the bands are inverted, so it needn't be nearer the real one than the gap without."], "caution": "Some of these results are doubtful; see the notes after them.", "structure": {"cell": {"a": 6.378, "c": 7.997}, "sites": [["Cs", "1a", 0, 0, 0], ["Cs", "2d", "1/3", "2/3", 0.3519], ["Tl", "1b", 0, 0, 0.5], ["Np", "2d", "1/3", "2/3", 0.8569], ["O", "3e", 0.5, 0, 0], ["O", "6i", 0.192, 0.808, 0.7163]], "relaxed_in": "r²SCAN", "starting_structure": "a calculated one from the Alexandria database"}, "values": {"electron_mass_mₑ": "over 50", "electron_masses_by_direction_mₑ": {"in the ab plane": "over 50", "along c": "over 50"}, "electron_density_of_states_mass_mₑ": 33, "effective_density_of_conduction_states_at_300_K_per_cm3": 4.7e+21, "conduction_bottom_at": "A", "distance_to_the_next_conduction_band_eV": 0.0, "hole_mass_mₑ": 1.5, "hole_masses_by_direction_mₑ": {"in the ab plane": 1.9, "along c": 1.0}, "hole_density_of_states_mass_mₑ": 1.4, "effective_density_of_valence_states_at_300_K_per_cm3": 4.1e+19, "valence_top_at": "A", "distance_to_the_next_valence_band_eV": 0.4}, "ground_state": {"method": "r²SCAN", "program": "dft", "energy_above_hull_meV_per_atom": 119, "magnetic_order": "none"}, "notes_on_the_results": {"notes": ["Electrons, whose edge lies at A: 270 mₑ in the ab plane and 130 along c, with a harmonic mean of 200. Their density-of-states mass, with all bands and valleys, is 32.6 mₑ. At the edge's own wavevector, the next band lies 0.04 eV higher. Among the states within 0.1 eV of the edge, that vertical distance falls to zero.", "The gap of these bands, 0.75 eV, is well under HSE06's with spin–orbit coupling, 1.84, so their edges may be other states than the real ones, or have other shapes."], "on_the_method": {"known_error": "We have no test on bands as narrow as its electrons', whose masses depend strongly on the functional, and whose real carriers often hop as small polarons."}}, "run_times": {"this_property": ["r²SCAN single point with band energies, 2 runs (15 atoms, 100 k-points, bands at 31 k-points): 32 to 33 s each on 4 vCPUs (Intel Xeon).", "r²SCAN single point with band energies, 3 runs (15 atoms, 100 k-points): from 9 s (bands at 132 k-points) to 14 s (bands at 320 k-points) on 16 vCPUs (AMD EPYC), summing to 37 s.", "BoltzTraP2, band interpolation and Boltzmann transport (15 atoms, 5 bands, 170 irreducible k-points): 3 s on 4 vCPUs (AMD EPYC).", "Together these used 14 vCPU-minutes."]}}